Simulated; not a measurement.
{"formula": "CaGa2Al", "space_group": "Pnma", "property": "relaxed structure and formation energy", "method": {"name": "r²SCAN", "program": "dft", "known_error": "On alloys and other crystals with few anions or none in our tests, it missed measured formation enthalpies by 0.05 eV per atom and volumes by 1.5% on average. Its competing phases and elements may have used any of our builds. Put on one zero, their energies agreed within 0.13 meV per atom in nine of ten, but about one magnetic run in fifty ended in another state."}, "notes": ["A learned potential took the relaxation's first steps, and DFT finished it. No distortion of lower symmetry was looked for, except any that an order of spins or orbitals brings, so the crystal may be unstable against one.", "The hull is built from a list of measured and predicted phases of these elements, in the same method. Most of those were relaxed by a learned potential and then loosely by DFT, which in a few left the potential's cell as it was.", "The states at the Fermi level are averaged over about 0.1 eV.", "A label such as Ga1 counts that element's sites, in the structure's order.", "The formation energy is relative to fcc Ca, α-Ga and fcc Al.", "Our list of phases has no other structure of this formula, so none was compared."], "structure": {"cell": {"a": 7.34, "b": 4.098, "c": 11.215}, "sites": [["Ca", "4c", 0.1315, 0.25, 0.1391], ["Ga", "4c", 0.0377, 0.25, 0.6602], ["Ga", "4c", 0.1886, 0.25, 0.8576], ["Al", "4c", 0.1414, 0.25, 0.4413]], "relaxed_in": "r²SCAN", "before_relaxation": {"source": "a calculated one from the Alexandria database", "space_group": "Pnma", "cell": {"a": 7.405, "b": 4.112, "c": 11.31}, "sites": [["Ca", "4c", 0.1353, 0.25, 0.1402], ["Ga", "4c", 0.036, 0.25, 0.6612], ["Ga", "4c", 0.1831, 0.25, 0.8615], ["Al", "4c", 0.1416, 0.25, 0.4428]]}}, "values": {"formation_energy_eV_per_atom": -0.462, "energy_above_hull_meV_per_atom": 16, "cohesive_energy_eV_per_atom": 3.3, "band_gap_eV": 0.0, "states_at_fermi_level_per_eV_per_atom": 0.26, "unenhanced_sommerfeld_coefficient_mJ_per_K2_per_mol_of_atoms": 0.61, "density_g_per_cm3": 4.07, "volume_Å3_per_atom": 21.08, "magnetic_order": "none", "dimensions_of_bonding": 3, "is_polar": false, "nearest_neighbours_Å": {"Ga–Ga": 2.47, "Ga–Al": 2.57, "Ca–Ga": 3.12}, "neighbours": {"Ca": "9 Ga at 3.12 to 3.46 Å and 3 Al (1 at 3.39 and 2 at 3.45 Å)", "Ga1": "2 Ga at 2.47 and 2.57 Å, 3 Al (1 at 2.57 and 2 at 2.69 Å) and 4 Ca (2 at 3.19 and 2 at 3.29 Å)", "Ga2": "2 Ga at 2.47 and 2.57 Å, 2 Al at 2.58 Å and 5 Ca (2 at 3.12, 1 at 3.19 and 2 at 3.46 Å)", "Al": "5 Ga (1 at 2.57, 2 at 2.58 and 2 at 2.69 Å), 2 Al at 3.20 Å and 3 Ca (1 at 3.39 and 2 at 3.45 Å)"}, "lowest_mixture_of_other_formulas": [{"formula": "CaGa2Al2", "space_group": "I4/mmm", "share_of_atoms": 0.625, "formation_energy_eV_per_atom": -0.405, "structure_is_from": "the Materials Project"}, {"formula": "CaGa2", "space_group": "P6_3/mmc", "share_of_atoms": 0.375, "formation_energy_eV_per_atom": -0.601, "structure_is_from": "the Materials Project"}], "energy_above_that_mixture_meV_per_atom": 16}, "notes_on_the_results": {"notes": ["The relaxed crystal is itself among the listed phases, one from Alexandria.", "No moments survive from a start with parallel spins."]}, "run_times": {"relaxation_and_ground_state": ["The learned potential PET-MAD, first guess at the structure, which DFT may not use (16 atoms): 13 s on 4 vCPUs (AMD EPYC).", "r²SCAN single point, 2 runs (16 atoms): 14 s (120 k-points, light settings) and 20 s (24 k-points, spin-polarised) on 4 vCPUs (AMD EPYC).", "r²SCAN single point, 2 runs (16 atoms): 12 s (270 k-points) and 12 s (120 k-points, spin-polarised, light settings) on 16 vCPUs (AMD EPYC).", "r²SCAN relaxation (16 atoms, 112 k-points, 6 steps): 16 s on 16 vCPUs (AMD EPYC).", "r²SCAN single point with band energies (16 atoms, 144 k-points, bands at 143 k-points): 18 s on 16 vCPUs (AMD EPYC).", "Together these used 19 vCPU-minutes."]}}